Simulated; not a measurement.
{"formula": "ZrTi2NiPd3As4", "space_group": "Pm", "property": "electric field gradients and quadrupole couplings", "method": {"name": "r²SCAN", "program": "our DFT code", "known_error": "In our tests on 74 crystals, 83 quadrupole couplings of various elements lay typically 10% from the measured ones, and within 25% four times in five, though small ones can be far off."}, "notes": ["The gradients are for atoms at rest. Vzz is the tensor's principal value of largest size. A coupling is the size of eQVzz/h, for the isotope's tabulated quadrupole moment Q (Stone, IAEA, INDC(NDS)-0833, 2021). A site's number counts its element's sites in the structure's order.", "The gradient at Ni is less sure than the known error says. In our repeats of gradients over 0.3 × 10²¹ V/m² that passed our other checks, our DFT code's and VASP's sizes differed by over a quarter at 17 of 48 sites of Ni and 12 of 44 of Ir, against 4% of all others."], "caution": "Some of these results are doubtful; see the notes after them.", "values": {"sites": {"Zr": {"Vzz_1e21_V_per_m2": -2.33, "asymmetry": 0.23, "isotope": "91Zr", "quadrupole_coupling_size_MHz": 9.9, "highest_NQR_line_MHz": 2.94}, "Ti1": {"Vzz_1e21_V_per_m2": -1.83, "asymmetry": 0.23, "isotope": "49Ti", "quadrupole_coupling_size_MHz": 10.9, "highest_NQR_line_MHz": 2.33}, "Ti2": {"Vzz_1e21_V_per_m2": 2.66, "asymmetry": 0.51, "isotope": "49Ti", "quadrupole_coupling_size_MHz": 15.9, "highest_NQR_line_MHz": 3.31}, "Ni": {"Vzz_1e21_V_per_m2": 3.69, "asymmetry": 0.12, "isotope": "61Ni", "quadrupole_coupling_size_MHz": 14.4, "highest_NQR_line_MHz": 7.24}, "Pd1": {"Vzz_1e21_V_per_m2": null}, "Pd2": {"Vzz_1e21_V_per_m2": null}, "Pd3": {"Vzz_1e21_V_per_m2": null}, "As1": {"Vzz_1e21_V_per_m2": 3.32, "asymmetry": 0.9, "Vzz_axis": "towards a neighbouring Pd", "isotope": "75As", "quadrupole_coupling_size_MHz": 25.0, "highest_NQR_line_MHz": 14.1}, "As2": {"Vzz_1e21_V_per_m2": -11.3, "asymmetry": 0.94, "Vzz_axis": "towards a neighbouring Ti", "isotope": "75As", "quadrupole_coupling_size_MHz": 85.1, "highest_NQR_line_MHz": 48.4}, "As3": {"Vzz_1e21_V_per_m2": 10.7, "asymmetry": 0.14, "Vzz_axis": "towards a neighbouring Pd", "isotope": "75As", "quadrupole_coupling_size_MHz": 80.6, "highest_NQR_line_MHz": 40.4}, "As4": {"Vzz_1e21_V_per_m2": 6.66, "asymmetry": 0.17, "Vzz_axis": "towards a neighbouring Ni", "isotope": "75As", "quadrupole_coupling_size_MHz": 50.1, "highest_NQR_line_MHz": 25.2}}}, "structure": {"cell": {"a": 6.453, "b": 3.792, "c": 7.517, "beta": 90.55}, "sites": [["Zr", "1a", 0, 0, 0], ["Ti", "1a", 0.5009, 0, 0.1287], ["Ti", "1b", 0.9201, 0.5, 0.62], ["Ni", "1b", 0.8263, 0.5, 0.255], ["Pd", "1a", 0.0866, 0, 0.3712], ["Pd", "1a", 0.6108, 0, 0.7352], ["Pd", "1b", 0.3159, 0.5, 0.8696], ["As", "1a", 0.2017, 0, 0.6795], ["As", "1a", 0.6939, 0, 0.4177], ["As", "1b", 0.2338, 0.5, 0.1976], ["As", "1b", 0.7083, 0.5, 0.9488]], "relaxed_in": "r²SCAN", "starting_structure": "a calculated one from the Open Quantum Materials Database"}, "ground_state": {"method": "r²SCAN", "program": "our DFT code", "energy_above_hull_meV_per_atom": 30, "magnetic_order": "none"}, "notes_on_the_results": {"notes": ["In 10²¹ V/m², Vzz comes out as −4.03 (asymmetry 0.36) at Pd1, −3.67 (asymmetry 0.54) at Pd2 and +1.24 (asymmetry 0.91) at Pd3. That isn't given as a value, since it's what is left of large parts that cancel, on which our codes have disagreed.", "By Löwdin's projections, As2's p orbital along the axis of Vzz holds 1.34 electrons, and the two across it 1.23 each on average; As3's p orbital along the axis of Vzz holds 1.22 electrons, and the two across it 1.32 each on average; As4's p orbital along the axis of Vzz holds 1.29 electrons, and the two across it 1.32 each on average. These counts move charge from anions to cations, so they compare only between sites with like neighbours, and to about 0.03 electron. In our tests an imbalance of under 0.2 electron followed the gradient poorly.", "At Zr, Ti1, Ti2 and Ni, a coarser mesh of k-points may change the gradient by up to a quarter, or by 0.04 × 10²¹ V/m² where it is small.", "Where the asymmetry is near 1, Vzz's sign and axis say little."]}, "run_times": {"this_property": ["Our DFT code, r²SCAN single point with electric field gradients, 2 runs (11 atoms): 56 s (480 k-points) and 78 s (1,008 k-points) on 16 vCPUs (Intel Xeon).", "Our DFT code, r²SCAN single point (11 atoms, 480 k-points): 44 s on 16 vCPUs (Intel Xeon).", "Together these used 47 vCPU-minutes."]}}